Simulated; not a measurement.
{"material": "amorphous La₀.₉Si₀.₁O₁.₅₅ on Si", "family": "amorphous insulators on silicon, germanium and other cubic channels", "design": {"channel": "Si", "host": "La", "guest": "Si", "share": 0.1, "nitrogen": 0}, "what": "one cell of amorphous La₀.₉Si₀.₁O₁.₅₅", "formula": "La34O59Si4", "method": "Quenched from the melt with the learned potential PET-MAD, which also gave the vibrations, and relaxed with its cell in r²SCAN (our DFT code). The gap with vibrations is from one snapshot, so its difference from the gap at rest is noisy. A gap is at Γ. It passes over one filled level for every 20 anions, and up to as many empty ones that are spread over fewer than ten atoms. The optical permittivity is from r²SCAN in VASP.", "check_against_measurements": {"summary": "This method failed its check, against internal photoemission from one group on 12 channels and photoemission from seven groups on silicon. Between channels, a change in the insulator's conduction edge over the channel's valence edge was 0.68 eV off (root mean square), where 0.5 was allowed and predicting no change gives 0.70. A change of insulator was 0.69 eV off for electrons, against 0.64, and 0.87 for holes, against 0.92. Without silica, both were about twice as far off as predicting no change. Against internal photoemission, the conduction edges of insulators other than silica lay 0.5 eV too low on silicon, on average, and 0.5 eV too high on germanium. Barriers for holes were 0.7 eV too high on average, and Al₂O₃'s and HfO₂'s on silicon 0.9 to 2.3 eV too high. Nine of the alloy channels weren't compared, SiGe among them. The channel's gap, which the barrier for electrons subtracts, is unchecked, as are the density, the permittivity and the bonds.", "properties": {}}, "caveats": ["By our own rule, a cell is partly crystallised if its cations' strongest Bragg peak is over half a perfect crystal's. Glassy ones have 0.15 to 0.4 of it, and some lie between.", "The hybrid's gaps of these glasses can miss those of real films by about 2 eV either way. Silica's is 9.9 eV against a measured 8.9 (Afanas'ev and Stesmans, 2000)."], "quench_ps": 13.8, "partly_crystallised": false, "density_g_cm3": 5.742, "optical_permittivity_zz": 3.913, "gap_ev": {"r2scan": 3.887, "hse06": 4.877, "dielectric_dependent_pbe0": 5.663, "dielectric_dependent_pbe0_with_vibrations": 5.337}, "cations": {"La": {"anions_around": 6.412, "median_bond_angstrom": 2.458}, "Si": {"anions_around": 4.0, "median_bond_angstrom": 1.633}}, "largest_force_left_ev_angstrom": 0.037, "structure_from_learned_potential": {"lattice_angstrom": [[11.839, 0.0, 0.0], [0.0, 11.839, 0.0], [0.0, 0.0, 11.839]], "sites_fractional": [["O", 0.2281, 0.0295, 0.3101], ["O", 0.5032, 0.994, 0.1151], ["O", 0.1357, 0.1414, 0.5968], ["O", 0.4693, 0.024, 0.375], ["La", 0.1181, 0.9483, 0.703], ["Si", 0.5479, 0.8681, 0.0728], ["O", 0.7859, 0.9823, 0.3905], ["La", 0.0451, 0.3034, 0.481], ["La", 0.3147, 0.0953, 0.5059], ["O", 0.6921, 0.1779, 0.6499], ["O", 0.6278, 0.242, 0.3693], ["La", 0.6229, 0.0544, 0.4923], ["O", 0.9641, 0.9606, 0.8413], ["O", 0.1347, 0.6324, 0.4813], ["O", 0.2693, 0.4831, 0.1065], ["La", 0.7456, 0.3691, 0.5574], ["Si", 0.2307, 0.5205, 0.9775], ["O", 0.7996, 0.5153, 0.1259], ["La", 0.7992, 0.8302, 0.551], ["La", 0.4853, 0.1646, 0.2434], ["O", 0.0243, 0.1513, 0.3285], ["O", 0.0262, 0.2223, 0.0335], ["La", 0.8219, 0.8183, 0.8738], ["O", 0.7684, 0.7292, 0.3779], ["La", 0.1881, 0.2097, 0.2264], ["La", 0.8653, 0.1018, 0.6993], ["La", 0.2917, 0.7347, 0.5624], ["O", 0.6931, 0.4997, 0.4052], ["La", 0.2001, 0.28, 0.7468], ["O", 0.1369, 0.4136, 0.6238], ["O", 0.6017, 0.2541, 0.0995], ["Si", 0.7566, 0.6073, 0.7193], ["O", 0.4155, 0.5672, 0.5529], ["La", 0.7933, 0.8649, 0.222], ["La", 0.9766, 0.422, 0.132], ["La", 0.8769, 0.5678, 0.3543], ["La", 0.5718, 0.6685, 0.4344], ["O", 0.5495, 0.3869, 0.8555], ["La", 0.2765, 0.7631, 0.8755], ["O", 0.5591, 0.4919, 0.0684], ["O", 0.8418, 0.1612, 0.9152], ["La", 0.0435, 0.5739, 0.6463], ["La", 0.4375, 0.6253, 0.1279], ["La", 0.9947, 0.0148, 0.0242], ["La", 0.2107, 0.5532, 0.3152], ["O", 0.299, 0.9463, 0.7973], ["O", 0.3547, 0.218, 0.8632], ["O", 0.8752, 0.2186, 0.516], ["O", 0.3567, 0.2659, 0.6098], ["O", 0.344, 0.1926, 0.1041], ["O", 0.121, 0.379, 0.3036], ["O", 0.9866, 0.8568, 0.2681], ["O", 0.3529, 0.5697, 0.9252], ["O", 0.954, 0.9496, 0.5847], ["O", 0.1996, 0.4091, 0.9078], ["La", 0.6536, 0.4172, 0.2327], ["La", 0.0549, 0.9725, 0.4063], ["O", 0.4482, 0.8155, 0.9943], ["O", 0.6093, 0.8582, 0.545], ["La", 0.0829, 0.7555, 0.1255], ["O", 0.1537, 0.7454, 0.7192], ["O", 0.7409, 0.9289, 0.7346], ["O", 0.4011, 0.7611, 0.4027], ["O", 0.8626, 0.3606, 0.2791], ["Si", 0.9465, 0.2535, 0.9218], ["O", 0.037, 0.5889, 0.226], ["O", 0.3393, 0.2453, 0.3566], ["O", 0.1413, 0.6242, 0.973], ["O", 0.6631, 0.6292, 0.6222], ["O", 0.8164, 0.0504, 0.1448], ["O", 0.2114, 0.9146, 0.5263], ["O", 0.1733, 0.9217, 0.024], ["O", 0.5599, 0.7895, 0.1864], ["O", 0.5349, 0.0571, 0.8711], ["O", 0.898, 0.378, 0.9484], ["O", 0.7914, 0.4767, 0.7332], ["La", 0.6761, 0.0992, 0.003], ["La", 0.5135, 0.2218, 0.7319], ["O", 0.8649, 0.6916, 0.7014], ["O", 0.2635, 0.7164, 0.204], ["O", 0.4154, 0.7334, 0.7331], ["La", 0.434, 0.3884, 0.4713], ["O", 0.9103, 0.8334, 0.046], ["La", 0.4961, 0.5495, 0.7316], ["La", 0.8301, 0.169, 0.3111], ["La", 0.7159, 0.4649, 0.9444], ["La", 0.5303, 0.9024, 0.7353], ["O", 0.5591, 0.3892, 0.6152], ["O", 0.6704, 0.8845, 0.0129], ["O", 0.4696, 0.5216, 0.2984], ["O", 0.926, 0.4754, 0.5153], ["La", 0.3589, 0.8871, 0.2734], ["O", 0.6968, 0.643, 0.8408], ["O", 0.007, 0.2331, 0.801], ["La", 0.4185, 0.3499, 0.9986], ["La", 0.3512, 0.0451, 0.959], ["O", 0.4742, 0.0496, 0.6226]]}, "structure_after_r2scan": {"lattice_angstrom": [[11.681, -0.259, 0.012], [-0.259, 12.117, -0.099], [0.012, -0.099, 11.814]], "sites_fractional": [["O", 0.2254, 0.0261, 0.3018], ["O", 0.5035, 0.9977, 0.1174], ["O", 0.1366, 0.1176, 0.6239], ["O", 0.4669, 0.0219, 0.3777], ["La", 0.1159, 0.9358, 0.7013], ["Si", 0.5454, 0.8765, 0.0703], ["O", 0.7864, 0.9812, 0.3899], ["La", 0.0379, 0.326, 0.4641], ["La", 0.3096, 0.0913, 0.5092], ["O", 0.6929, 0.1814, 0.653], ["O", 0.6369, 0.2328, 0.3713], ["La", 0.622, 0.0512, 0.4959], ["O", 0.9684, 0.961, 0.8384], ["O", 0.1467, 0.6254, 0.4836], ["O", 0.2759, 0.4864, 0.1012], ["La", 0.7425, 0.3694, 0.5542], ["Si", 0.2389, 0.523, 0.9728], ["O", 0.8036, 0.5132, 0.1425], ["La", 0.7868, 0.8291, 0.5531], ["La", 0.4858, 0.1614, 0.248], ["O", 0.0276, 0.1514, 0.334], ["O", 0.0342, 0.2233, 0.0294], ["La", 0.8153, 0.827, 0.8697], ["O", 0.7579, 0.7299, 0.3743], ["La", 0.1902, 0.2067, 0.229], ["La", 0.8725, 0.1069, 0.6927], ["La", 0.2984, 0.7384, 0.5649], ["O", 0.6945, 0.499, 0.4052], ["La", 0.1934, 0.2755, 0.745], ["O", 0.1405, 0.4095, 0.617], ["O", 0.6042, 0.2555, 0.1039], ["Si", 0.7629, 0.6095, 0.7196], ["O", 0.4134, 0.571, 0.5604], ["La", 0.7878, 0.8657, 0.2217], ["La", 0.9843, 0.4202, 0.1399], ["La", 0.8771, 0.581, 0.3525], ["La", 0.5654, 0.6562, 0.4332], ["O", 0.5509, 0.3906, 0.8572], ["La", 0.2758, 0.7628, 0.8789], ["O", 0.5617, 0.4924, 0.0714], ["O", 0.8496, 0.1449, 0.9152], ["La", 0.0484, 0.5702, 0.6486], ["La", 0.4455, 0.6279, 0.1245], ["La", 0.9958, 0.015, 0.0235], ["La", 0.2244, 0.5691, 0.3106], ["O", 0.3049, 0.938, 0.7957], ["O", 0.3474, 0.2126, 0.8631], ["O", 0.8774, 0.2232, 0.5172], ["O", 0.35, 0.2606, 0.6129], ["O", 0.3459, 0.1924, 0.1051], ["O", 0.1379, 0.3838, 0.2969], ["O", 0.9826, 0.8426, 0.2711], ["O", 0.3608, 0.5853, 0.9276], ["O", 0.95, 0.9458, 0.5809], ["O", 0.223, 0.4118, 0.8976], ["La", 0.6517, 0.4146, 0.2348], ["La", 0.0487, 0.9705, 0.4034], ["O", 0.4438, 0.8254, 0.9905], ["O", 0.5937, 0.8564, 0.5455], ["La", 0.0762, 0.7516, 0.1181], ["O", 0.1563, 0.7349, 0.7167], ["O", 0.7371, 0.9322, 0.7295], ["O", 0.3851, 0.7363, 0.3858], ["O", 0.879, 0.3577, 0.2906], ["Si", 0.9438, 0.2497, 0.9262], ["O", 0.0416, 0.5897, 0.2266], ["O", 0.3419, 0.2393, 0.3617], ["O", 0.1382, 0.611, 0.9692], ["O", 0.6674, 0.6307, 0.623], ["O", 0.8202, 0.0495, 0.1476], ["O", 0.2126, 0.9078, 0.5155], ["O", 0.1694, 0.9205, 0.0204], ["O", 0.56, 0.7979, 0.1807], ["O", 0.5349, 0.0671, 0.8732], ["O", 0.8819, 0.3612, 0.9655], ["O", 0.799, 0.4834, 0.7307], ["La", 0.6775, 0.1044, 0.0063], ["La", 0.5126, 0.2253, 0.7325], ["O", 0.871, 0.6984, 0.7023], ["O", 0.2638, 0.7222, 0.1831], ["O", 0.4204, 0.7345, 0.7385], ["La", 0.4092, 0.3904, 0.4837], ["O", 0.9071, 0.8343, 0.0433], ["La", 0.4975, 0.5575, 0.7371], ["La", 0.8301, 0.1678, 0.3133], ["La", 0.7176, 0.4688, 0.9478], ["La", 0.5231, 0.9106, 0.7381], ["O", 0.5525, 0.391, 0.6117], ["O", 0.6678, 0.8944, 0.0065], ["O", 0.4678, 0.5215, 0.2993], ["O", 0.9255, 0.483, 0.5108], ["La", 0.3538, 0.8832, 0.2776], ["O", 0.6996, 0.6405, 0.842], ["O", 0.9957, 0.2508, 0.7993], ["La", 0.4134, 0.3473, 0.9985], ["La", 0.3486, 0.0451, 0.9594], ["O", 0.4696, 0.0545, 0.6228]]}, "run_times": ["r²SCAN and HSE06 on the channel's crystal in our DFT code (8 atoms): 26 s on 16 vCPUs (Intel Xeon).", "melt, quench and vibrations of the glass with PET-MAD, 6 runs (97 atoms): 786 to 857 s each on 4 vCPUs (Intel Xeon).", "r²SCAN relaxation of the glass in our DFT code, 6 runs (97 atoms): 129 to 767 s each on 16 vCPUs (AMD EPYC, Intel Xeon).", "levels of the glass in our DFT code, once with HSE06 and twice with dielectric-dependent PBE0, 6 runs (97 atoms): 252 to 488 s each on 16 vCPUs (AMD EPYC, Intel Xeon).", "melt and quench of the insulator on the channel with PET-MAD, 10 runs (206 atoms): 1,014 to 1,780 s each on 16 vCPUs (AMD EPYC).", "r²SCAN relaxation of the stack in our DFT code, 10 runs (206 atoms): 138 to 245 s each on 16 vCPUs (AMD EPYC, Intel Xeon)."]}